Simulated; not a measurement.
{"formula": "Pu4PS3", "space_group": "I4/mmm", "property": "band gap", "method": {"name": "HSE06, without phonons or spin–orbit coupling", "program": "dft", "known_error": "In our tests HSE06 left no gap in two magnets that are measured to have one of about 1 eV or more."}, "notes": ["The calculation keeps the crystal's symmetry, so it could miss a gap that needs orbitals or charges to order, or atoms to pair.", "The remaining notes are on the crystal's structure and ground state.", "A partly filled 5f shell has several states in r²SCAN, and a calculation can end in one that is up to 0.1 eV per atom above the lowest, with another gap and another ranking of the magnetic orders. In our tests, r²SCAN's volumes for metals with moments on plutonium ran from 6% too small to 10% too large.", "The ground state's moments on plutonium are the spins alone, without the orbital moments that spin–orbit coupling brings. The real moments on plutonium, and their order, may be quite different, and in many such metals they vanish.", "DFT can miss strong correlation in the 5f bands of plutonium, so the real states at the Fermi level may be quite different.", "r²SCAN can give a metal moments that are too large, or that the real one lacks, and can choose the wrong order."], "caution": "Some of these results are doubtful; see the notes after them.", "structure": {"cell": {"a": 5.672, "c": 11.356}, "sites": [["Pu", "4c", 0, 0.5, 0], ["Pu", "4e", 0, 0, 0.2489], ["P", "2a", 0, 0, 0], ["S", "2b", 0, 0, 0.5], ["S", "4d", 0, 0.5, 0.25]], "relaxed_in": "r²SCAN", "starting_structure": "a calculated one from the Alexandria database"}, "values": {"band_gap_eV": 0.0}, "ground_state": {"method": "r²SCAN", "program": "dft", "energy_above_hull_meV_per_atom": 0, "band_gap_eV": 0.0, "band_gap_with_spin_orbit_eV": 0.0, "magnetic_order": "antiferromagnetic"}, "notes_on_the_results": {"notes": ["HSE06's state is the lower of two that were found with the d or f orbitals filled differently, by 4 meV per atom.", "The remaining notes are on the crystal's structure and ground state.", "In its magnetic order, a distortion strains the crystal by up to 1.2% and shifts atoms by up to 0.01 Å, which is averaged out in the structure that is given.", "Spin–orbit coupling takes the ground state's density of states at the Fermi level from 0.80 to 1.01 per eV per atom. So large a change may come from a sharp peak, and is then unreliable."]}, "run_times": {"this_property": ["HSE06 single point with band energies, 2 runs (32 atoms, 16 k-points, bands at 6 k-points, spin-polarised): 94 min to 3.2 h each on 32 vCPUs.", "PBEsol+U single point (32 atoms, 4 k-points, spin-polarised): 10 min on 16 vCPUs (Intel Xeon).", "PBEsol+U single point, 2 runs (32 atoms, 4 k-points, spin-polarised): 72 to 95 s each on 4 vCPUs (Intel Xeon).", "PBEsol+U search for the lowest filling of the orbitals (32 atoms, 4 k-points, spin-polarised, light settings): 22 min on 16 vCPUs (Intel Xeon).", "HSE06 single point with band energies, with its SCF unconverged, 4 runs (32 atoms, 16 k-points, bands at 6 k-points, spin-polarised): 16 to 31 min each on 32 vCPUs (Intel Xeon), summing to 84 min.", "Together these used 205 vCPU-hours."]}}